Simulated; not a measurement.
{"formula": "BiMnGaO5", "space_group": "Pbam", "property": "electric field gradients and quadrupole couplings", "method": {"name": "r²SCAN+U (U = 1.7 eV on Mn)", "program": "dft", "known_error": "In our tests on 74 crystals, none a known magnet or with a U, 83 quadrupole couplings lay typically 10% from the measured ones, but small ones can be far off, and in four salts with nearly degenerate d orbitals Fe's Mössbauer splittings were mostly 1.6 to 3 times too large."}, "notes": ["The gradients are for atoms at rest. Vzz is the tensor's principal value of largest size. A coupling is the size of eQVzz/h, for the isotope's tabulated quadrupole moment Q (Stone, IAEA, INDC(NDS)-0833, 2021, and for Bi arXiv:2503.19488). A site's number counts its element's sites in the structure's order. The gradients are calculated with harder PAW data than usual, which can change the gradients at elements other than Bi by about a tenth.", "Spin–orbit coupling is left out, which can move the gradients at and beside Bi. In our tests it moved some heavy elements' by next to nothing, and Bi's in Bi₂Se₃ by over half.", "The gradients are those of the magnetic state, whose order, uneven filling of the orbitals or slight distortion can give a site a gradient or an asymmetry that the structure's symmetry forbids. Where it makes a site's atoms differ, the largest is given. An NQR line leaves out the hyperfine field of that order, which would split it.", "The remaining notes are on the crystal's structure and ground state.", "In our tests on oxides, the gap in r²SCAN with a U missed measured ones by 0.5 eV on average, and was about as often too wide as too narrow.", "r²SCAN+U can choose the wrong magnetic order, or give one to a crystal that really has none."], "caution": "Some of these results are doubtful; see the notes after them.", "values": {"sites": {"Bi": {"Vzz_1e21_V_per_m2": -6.77, "asymmetry": 0.14, "Vzz_axis": "at 41° to its shortest bond (to O)", "isotope": "209Bi", "quadrupole_coupling_size_MHz": 69.1, "highest_NQR_line_MHz": 11.5}, "Mn": {"Vzz_1e21_V_per_m2": -3.08, "asymmetry": 0.57, "isotope": "55Mn", "quadrupole_coupling_size_MHz": 24.6, "highest_NQR_line_MHz": 6.98}, "Ga": {"Vzz_1e21_V_per_m2": 6.77, "asymmetry": 0.19, "isotope": "69Ga", "quadrupole_coupling_size_MHz": 28.0, "highest_NQR_line_MHz": 14.1}, "O1": {"Vzz_1e21_V_per_m2": -2.73, "asymmetry": 0.29, "isotope": "17O", "quadrupole_coupling_size_MHz": 1.69, "highest_NQR_line_MHz": 0.498}, "O2": {"Vzz_1e21_V_per_m2": 3.61, "asymmetry": 0.98, "isotope": "17O", "quadrupole_coupling_size_MHz": 2.23, "highest_NQR_line_MHz": 0.592}, "O3": {"Vzz_1e21_V_per_m2": -11.0, "asymmetry": 0.26, "isotope": "17O", "quadrupole_coupling_size_MHz": 6.83, "highest_NQR_line_MHz": 2.02}, "O4": {"Vzz_1e21_V_per_m2": 5.98, "asymmetry": 0.9, "isotope": "17O", "quadrupole_coupling_size_MHz": 3.7, "highest_NQR_line_MHz": 0.995}}}, "structure": {"cell": {"a": 7.479, "b": 8.577, "c": 5.746}, "sites": [["Bi", "4g", 0.1451, 0.3355, 0], ["Mn", "4e", 0, 0, 0.2549], ["Ga", "4h", 0.1121, 0.6455, 0.5], ["O", "4f", 0, 0.5, 0.2824], ["O", "4g", 0.1547, 0.0531, 0], ["O", "4h", 0.1491, 0.0712, 0.5], ["O", "8i", 0.1079, 0.7988, 0.2531]], "relaxed_in": "r²SCAN+U (U = 1.7 eV on Mn)", "starting_structure": "a guess, made by putting other elements into another crystal's structure, and relaxing or resizing it with learned potentials"}, "ground_state": {"method": "r²SCAN+U", "program": "dft", "energy_above_hull_meV_per_atom": 0, "magnetic_order": "antiferromagnetic"}, "notes_on_the_results": {"notes": ["Among the atoms of Bi, Vzz lies along 2 different directions.", "By Löwdin's projections, Bi's p orbital along the axis of Vzz holds 0.52 electrons, and the two across it 0.50 each on average. These counts move charge from anions to cations, so they compare only between sites with like neighbours, and to about 0.03 electron. In our tests an imbalance of under 0.2 electron followed the gradient poorly.", "Where the asymmetry is near 1, Vzz's sign and axis say little.", "The remaining notes are on the crystal's structure and ground state.", "In rougher runs, whose k-points may differ, another magnetic order has nearly the lowest one's energy, and a gap in r²SCAN+U that is about 0.3 eV narrower."]}, "run_times": {"this_property": ["r²SCAN+U single point with electric field gradients (32 atoms, 128 k-points, spin-polarised, 800 eV cutoff): 2.9 min on 16 vCPUs (AMD EPYC).", "r²SCAN+U single point (32 atoms, 128 k-points, spin-polarised): 96 s on 16 vCPUs (AMD EPYC).", "Together these used 71 vCPU-minutes."]}}